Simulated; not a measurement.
{"formula": "CrNbS4", "space_group": "P2/m", "property": "orbital make-up of the electronic states", "method": {"name": "r²SCAN+rVV10, with Löwdin's projections of the states", "program": "our DFT code", "known_error": "In our tests on 61 crystals, our DFT code and VASP agreed within 0.05 eV on a centre and 1 point on a share nine times in ten, but another choice of orbitals often changes a share by 10 to 60% of itself, and typically moves a centre by 0.1 eV, or by 0.3 for an early metal's d and 0.7 for a metal's p."}, "notes": ["Our DFT code projects the states on free atoms' orbitals, made orthogonal by Löwdin's method, and our own script averages over energy, so counts and shares are approximate.", "A shell's centre is the mean energy of the middle 80% of its filled states, over all its element's atoms, and its marks are the means around their 10% and 90% points. Its count includes its share of the bonds, so a formally empty shell has one too.", "Energies are from the Fermi level, and states are counted down to −17 eV. A shell may have gaps between its marks, so its centre is a mean and needn't be a level. Weight in a distant band can pull a mark far out, and the centre too.", "Densities of states are of both spins, and are converged to about 5%, except beside narrow peaks and in dips. Those at the Fermi level are averaged over about 0.1 eV, so beside a steep edge they take in its tail.", "The rest of the states lies in shells that aren't named, such as most elements' outer s, or in no orbital, as between the atoms. Most metals' empty p shells aren't projected on, so their neighbours' counts and shares take in part of that weight.", "The remaining notes are on the crystal's structure and ground state.", "r²SCAN+rVV10 can give a metal moments that are too large, or that the real one lacks, and can choose the wrong order."], "caution": "The crystal's structure or ground state is in some doubt; see the notes after the results.", "structure": {"cell": {"a": 5.793, "b": 3.43, "c": 6.242, "beta": 107.99}, "sites": [["Cr", "1a", 0, 0, 0], ["Nb", "1e", 0.5, 0.5, 0], ["S", "2m", 0.2465, 0, 0.7543], ["S", "2n", 0.2368, 0.5, 0.2369]], "relaxed_in": "r²SCAN+rVV10", "starting_structure": "a calculated one from the Alexandria database"}, "values": {"filled_shells": {"Cr 3d": {"electrons_per_atom": 4.8, "centre_eV": -2.31, "lower_mark_eV": -5.6, "upper_mark_eV": -0.6}, "Nb 4d": {"electrons_per_atom": 3.8, "centre_eV": null, "lower_mark_eV": null, "upper_mark_eV": -1.5}, "S 3p": {"electrons_per_atom": 4.5, "centre_eV": -2.99, "lower_mark_eV": -4.9, "upper_mark_eV": -1.0}}, "states_at_the_fermi_level_per_eV_per_atom": 0.12, "mean_states_per_eV_per_atom_in_ranges_from_the_fermi_level": {"−1.5 to 0 eV": 0.6, "−0.3 to 0 eV": 0.23, "0 to 0.3 eV": 0.097, "0 to 1.5 eV": 0.38}, "shares_at_the_fermi_level_percent": {"S 3p": 65, "Nb 4d": 19, "Cr 3d": 12, "the rest": 3}, "states_at_the_fermi_level_per_eV_per_atom_of_its_element": {"Cr 3d": 0.089, "Nb 4d": 0.14, "S 3p": 0.12}}, "ground_state": {"method": "r²SCAN+rVV10", "program": "our DFT code", "energy_above_hull_meV_per_atom": 53, "magnetic_order": "antiferromagnetic"}, "notes_on_the_results": {"notes": ["Part of Nb 4d lies far down, among the s bands, which pull its lower mark down to −10.2 eV, and can pull its centre too, which comes out at −4.09 eV, so neither is given as a value.", "Within 1.5 eV of the Fermi level the density of states, per eV and atom and averaged over about 0.1 eV, is highest (1.02) at −0.65 eV. Within 1.5 eV of the Fermi level it is lowest (0.087) at +0.10 eV.", "The remaining notes are on the crystal's structure and ground state.", "The ground state's bands, in r²SCAN+rVV10, touch or overlap only slightly, and that functional can close a real gap."]}, "run_times": {"this_property": ["Our DFT code, r²SCAN+rVV10 single point with density of states (12 atoms, 200 k-points, 1,330-point k-mesh for the density of states, spin-polarised): 27 s on 16 vCPUs (AMD EPYC)."]}}